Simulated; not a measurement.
{"material": "amorphous SiO₂/largely crystalline HfO₂ with an oxide layer of 75% Dy and 25% Ce", "family": "dipole layers between amorphous silica and largely crystalline hafnia", "design": {"dopant": "Ce", "codopant": "Dy", "share": 75}, "added_cations_1e14_per_cm2": {"Ce": 1.81, "Dy": 5.44}, "method": "Learned potentials made this structure. NEP89 quenched the two films, and PET-MAD relaxed them, and then, with every mass set to 25 u, melted the middle of the stack at 5000 K, held it at 3200 K for 4.5 ps, cooled it to 1400 K in 9 ps and then to 100 K, and relaxed it. r²SCAN in our DFT code at 500 eV (PAW, Γ point, dipole correction) then relaxed it for up to 12 steps, towards 0.12 eV/Å. Atoms tagged 0 stayed where the potentials put them, and those tagged 2 moved as one body. The undoped stacks' and crystalline oxides' values were calculated beforehand in our DFT code, with the same PAW files. A threshold shift is the vacuum step of a blank, which is the same stack with a layer of HfO₂, less this stack's. The learned potential is poor for open 4f shells, so it melted Y in place of Dy, and only the DFT relaxation tells the two apart. There Dy is trivalent, with its 4f electrons held in the core, so their levels are left out of the gap.", "check_against_measurements": "This method missed its check: for six elements, differences between mean shifts were 0.32 V off, where 0.25 was allowed and predicting no change gives 0.44. That supports a large change's direction, and not its size. The other quantities are unchecked. No measured shift was compared for Ce. Measured with Dy alone, in other stacks: about −0.25 V from a 1 nm cap, of which an unknown share reached the interface (Van Elshocht et al., Journal of Vacuum Science and Technology B 27, 209, 2009).", "limits": "There is no silicon channel, gate metal or fixed charge, and the layer was put at the interface by hand. The potentials have no explicit long-range electrostatics. PET-MAD's energies favour large dipoles more than r²SCAN's do, so it probably exaggerates differences between layers. The slab's free faces can set its gap. The melt's height is fixed by an assumed volume for each oxide, which the added thickness mostly repeats.", "note": "This is one small glass. Its step scatters from glass to glass by 0.6 to 1.2 V, depending on the layer, so only the mean of many is a prediction. A state's shares are as our DFT code divides it among the atoms, and another division would give other shares.", "caution": "Some of these results are doubtful; see the notes after them.", "zero_of_the_shifts": "The blank only adds HfO₂ to HfO₂, which should shift nothing, yet its vacuum step lies 0.26 ± 0.05 V from that of the stack with no layer, for an unknown cause. So the zero of these shifts is unsure by about that much, and those from the blank were mostly more negative than the measured ones.", "threshold_shift_of_all_cells_V": {"mean": -0.515, "standard_error": 0.065, "cells": 123, "mean_from_the_stack_with_no_layer": -0.246}, "r2SCAN": {"vacuum_step_hafnia_less_silica_eV": -1.754, "slab_gap_eV": 1.069, "highest_filled_state_shares": {"O": 0.95, "Si": 0.04, "Hf": 0.0, "Ce": 0.0, "Dy": 0.01}, "lowest_empty_state_shares": {"O": 0.04, "Si": 0.0, "Hf": 0.0, "Ce": 0.96, "Dy": 0.0}, "threshold_shift_V": 0.488, "largest_force_left_eV_per_angstrom": 0.182, "dopants": {"Ce": {"effective_coordination_number": 4.42, "oxygen_bond_angstrom": 2.219, "share_of_its_oxygens_on_Si": 0.45, "share_of_its_oxygens_on_Hf": 0.55}, "Dy": {"effective_coordination_number": 5.14, "oxygen_bond_angstrom": 2.264, "share_of_its_oxygens_on_Si": 0.42, "share_of_its_oxygens_on_Hf": 0.65}}, "Si_O_Si_bridges": 41, "oxygens_on_one_Si": 14, "O_O_bonds": 0}, "structure_from_the_learned_potentials": {"cell_angstrom": [10.5, 10.5, 29.0], "elements": "O O Si O O O O O O Si Si O Si Si Si O O O Si O O O Si O O O Si Si O O Si O O O Si O Si O O Si O O O O O Si O Si O Si Si O O Si Si Si O O O O O Si O O O O Si Si O O O O Hf O O Hf Hf O O Hf O O O Hf O O O O O O O O O Hf O O O Hf Hf O O Hf O Hf O O Hf O Hf O Hf O O O Hf O Hf Hf O O O O O Hf Hf O Hf Hf Hf Hf O O O O O O Hf O O O O Hf O O Ce O O O O Dy Ce O O Dy O O Dy O Dy O O O O Dy Dy", "tags": "011110111000001011111011111000010110111000100010011000110110111011010101211221211111222112112222112221111222212121111222221121121111112211222222111111111111111111111", "positions_angstrom": [[4.499, 5.243, 7.896], [1.893, 2.754, 9.761], [5.956, 7.967, 11.264], [10.114, 9.026, 11.701], [9.399, 8.922, 14.186], [5.368, 9.921, 7.726], [9.611, 4.182, 12.617], [9.001, 0.047, 9.904], [3.082, 7.289, 11.919], [0.792, 3.009, 8.547], [7.914, 2.068, 6.272], [8.447, 5.785, 8.406], [2.76, 0.124, 5.532], [0.438, 2.083, 5.762], [8.899, 6.315, 9.854], [2.792, 8.955, 5.119], [1.967, 2.559, 12.702], [9.136, 7.902, 9.533], [10.496, 5.392, 12.024], [5.85, 7.408, 12.804], [10.089, 6.692, 12.931], [0.823, 3.657, 5.377], [4.423, 0.074, 10.456], [5.65, 0.943, 9.734], [7.876, 5.978, 11.029], [8.521, 2.057, 11.509], [1.97, 1.925, 11.217], [3.788, 9.513, 7.92], [1.086, 4.467, 7.828], [6.609, 2.054, 5.267], [2.963, 7.455, 5.949], [3.457, 5.333, 10.278], [4.731, 3.863, 5.642], [3.376, 1.063, 11.189], [4.9, 5.454, 9.515], [4.02, 1.155, 5.114], [3.087, 5.634, 11.813], [1.383, 8.406, 13.676], [5.176, 9.414, 11.281], [8.201, 5.135, 6.949], [9.337, 1.757, 5.519], [6.716, 5.608, 6.38], [0.508, 1.141, 11.187], [8.079, 3.522, 6.976], [2.84, 0.066, 7.151], [6.01, 0.874, 8.142], [5.486, 6.994, 10.032], [5.057, 2.26, 5.8], [9.622, 5.495, 6.178], [9.583, 1.489, 10.442], [6.499, 1.744, 14.51], [3.342, 8.028, 7.426], [1.396, 0.926, 5.072], [5.08, 5.308, 6.367], [10.378, 8.266, 13.1], [2.938, 8.049, 13.326], [7.493, 1.018, 7.463], [10.305, 5.669, 10.419], [1.588, 5.181, 12.227], [1.676, 6.366, 5.966], [5.889, 4.313, 10.03], [4.266, 10.356, 14.609], [9.864, 2.666, 9.33], [4.261, 6.503, 5.569], [3.468, 9.72, 9.466], [5.158, 6.688, 16.297], [0.707, 5.04, 6.316], [8.928, 9.083, 10.591], [0.707, 1.94, 7.344], [5.318, 9.494, 15.503], [5.08, 1.998, 7.413], [5.051, 1.15, 13.946], [9.037, 4.801, 22.389], [7.26, 9.632, 18.243], [3.98, 4.515, 18.273], [3.785, 2.214, 23.495], [7.285, 2.215, 23.497], [3.753, 9.421, 13.399], [5.534, 6.163, 23.87], [3.679, 9.306, 19.669], [8.871, 3.209, 15.655], [7.456, 6.928, 17.942], [9.854, 7.715, 19.186], [0.193, 0.79, 19.786], [0.281, 8.937, 22.113], [9.038, 3.358, 23.919], [3.785, 8.936, 22.11], [7.132, 5.751, 14.538], [5.495, 10.057, 20.304], [3.789, 6.215, 21.911], [6.291, 1.871, 16.11], [1.85, 10.228, 20.224], [7.279, 8.935, 22.112], [9.03, 10.049, 22.396], [7.283, 6.216, 21.911], [9.031, 0.915, 23.869], [3.242, 2.399, 17.011], [0.864, 6.574, 19.76], [5.533, 10.053, 22.399], [7.29, 3.686, 22.103], [2.034, 3.356, 23.913], [1.996, 3.974, 17.774], [6.044, 2.183, 19.083], [5.123, 5.767, 14.516], [8.772, 5.098, 20.224], [0.286, 6.217, 21.91], [5.538, 4.803, 22.388], [5.534, 0.918, 23.876], [0.282, 7.46, 23.499], [1.174, 2.1, 18.581], [3.784, 7.461, 23.499], [0.683, 1.793, 15.819], [9.029, 8.604, 23.924], [4.763, 4.002, 15.412], [7.332, 3.798, 19.547], [5.69, 4.993, 20.265], [9.812, 2.405, 17.213], [0.284, 2.213, 23.493], [2.033, 6.161, 23.866], [3.788, 3.685, 22.101], [2.033, 0.914, 23.866], [0.281, 0.966, 21.91], [8.7, 2.147, 19.177], [7.174, 0.543, 19.595], [7.28, 7.46, 23.5], [7.588, 8.306, 15.899], [1.836, 0.352, 16.933], [2.033, 10.048, 22.394], [5.964, 8.207, 17.172], [3.916, 5.929, 19.662], [4.863, 7.667, 19.005], [10.217, 0.247, 17.848], [6.964, 4.228, 17.699], [1.881, 6.131, 18.06], [3.791, 0.966, 21.912], [2.033, 8.604, 23.922], [5.169, 3.081, 17.23], [2.475, 7.631, 20.075], [7.281, 0.966, 21.913], [0.286, 3.686, 22.099], [5.53, 8.607, 23.928], [2.037, 4.8, 22.388], [9.034, 6.163, 23.868], [5.536, 3.36, 23.914], [7.241, 8.918, 13.976], [1.178, 8.984, 16.616], [8.986, 10.22, 20.323], [10.386, 4.187, 17.736], [3.342, 7.033, 14.516], [9.442, 8.707, 17.153], [8.327, 5.431, 16.218], [7.693, 0.63, 14.234], [9.975, 6.734, 16.196], [7.863, 7.249, 19.948], [3.467, 10.064, 17.933], [7.007, 2.978, 13.599], [7.292, 3.991, 11.609], [1.957, 4.547, 15.863], [2.823, 2.89, 14.686], [2.081, 4.914, 20.249], [2.939, 0.508, 15.234], [7.506, 8.711, 11.356], [4.126, 4.959, 12.868], [1.644, 6.837, 15.99], [9.34, 2.309, 13.682]]}, "structure_after_r2SCAN": {"cell_angstrom": [10.5, 10.5, 29.0], "elements": "O O Si O O O O O O Si Si O Si Si Si O O O Si O O O Si O O O Si Si O O Si O O O Si O Si O O Si O O O O O Si O Si O Si Si O O Si Si Si O O O O O Si O O O O Si Si O O O O Hf O O Hf Hf O O Hf O O O Hf O O O O O O O O O Hf O O O Hf Hf O O Hf O Hf O O Hf O Hf O Hf O O O Hf O Hf Hf O O O O O Hf Hf O Hf Hf Hf Hf O O O O O O Hf O O O O Hf O O Ce O O O O Dy Ce O O Dy O O Dy O Dy O O O O Dy Dy", "tags": "011110111000001011111011111000010110111000100010011000110110111011010101211221211111222112112222112221111222212121111222221121121111112211222222111111111111111111111", "positions_angstrom": [[4.499, 5.243, 7.896], [1.946, 2.781, 9.682], [6.046, 8.072, 11.144], [10.257, 8.978, 11.253], [9.322, 9.489, 13.604], [5.368, 9.921, 7.726], [9.587, 4.455, 12.432], [9.003, 0.227, 9.776], [3.074, 7.586, 11.743], [0.792, 3.009, 8.547], [7.914, 2.068, 6.272], [8.447, 5.785, 8.406], [2.76, 0.124, 5.532], [0.438, 2.083, 5.762], [8.839, 6.544, 9.74], [2.792, 8.955, 5.119], [1.854, 2.819, 12.535], [8.931, 8.092, 9.204], [10.424, 5.724, 11.938], [5.898, 7.636, 12.711], [9.976, 6.97, 12.908], [0.823, 3.657, 5.377], [4.434, 0.168, 10.441], [5.672, 1.01, 9.723], [7.822, 6.268, 10.943], [8.642, 2.104, 11.591], [1.993, 2.018, 11.148], [3.788, 9.513, 7.92], [1.086, 4.467, 7.828], [6.609, 2.054, 5.267], [2.963, 7.455, 5.949], [3.404, 5.524, 10.209], [4.731, 3.863, 5.642], [3.414, 1.186, 11.18], [4.873, 5.569, 9.486], [4.02, 1.155, 5.114], [3.002, 5.937, 11.7], [1.325, 8.673, 13.434], [5.245, 9.528, 11.254], [8.201, 5.135, 6.949], [9.337, 1.757, 5.519], [6.716, 5.608, 6.38], [0.582, 1.151, 11.106], [8.079, 3.522, 6.976], [2.84, 0.066, 7.151], [6.01, 0.874, 8.142], [5.465, 7.138, 9.932], [5.057, 2.26, 5.8], [9.622, 5.495, 6.178], [9.642, 1.569, 10.454], [6.595, 2.151, 14.37], [3.342, 8.028, 7.426], [1.396, 0.926, 5.072], [5.08, 5.308, 6.367], [10.332, 8.546, 12.8], [2.914, 8.415, 13.108], [7.493, 1.018, 7.463], [10.28, 6.053, 10.347], [1.512, 5.523, 12.183], [1.676, 6.366, 5.966], [5.854, 4.472, 10.084], [4.258, 10.792, 14.325], [9.882, 2.78, 9.371], [4.261, 6.503, 5.569], [3.482, 9.785, 9.47], [5.416, 7.112, 15.991], [0.707, 5.04, 6.316], [8.945, 9.226, 10.331], [0.707, 1.94, 7.344], [5.082, 9.872, 15.366], [5.08, 1.998, 7.413], [5.484, 1.126, 13.59], [8.984, 5.574, 22.022], [7.26, 10.223, 17.927], [3.905, 5.151, 17.974], [3.732, 2.987, 23.127], [7.232, 2.988, 23.129], [3.609, 9.848, 13.187], [5.482, 6.936, 23.502], [3.625, 10.018, 19.318], [8.786, 3.733, 15.39], [7.519, 7.574, 17.626], [9.855, 8.49, 18.808], [0.182, 1.473, 19.435], [0.228, 9.71, 21.746], [8.985, 4.132, 23.551], [3.732, 9.71, 21.742], [7.212, 5.963, 14.243], [5.454, 10.754, 19.932], [3.736, 6.988, 21.543], [6.076, 2.304, 15.886], [1.83, 10.959, 19.9], [7.227, 9.709, 21.744], [8.977, 10.822, 22.029], [7.23, 6.99, 21.543], [8.978, 1.688, 23.501], [3.096, 3.08, 16.695], [0.808, 7.302, 19.401], [5.48, 10.826, 22.032], [7.237, 4.46, 21.735], [1.981, 4.129, 23.545], [1.927, 4.657, 17.473], [5.978, 2.885, 18.832], [5.216, 6.244, 14.23], [8.72, 5.847, 19.855], [0.233, 6.99, 21.542], [5.485, 5.576, 22.02], [5.481, 1.691, 23.508], [0.229, 8.233, 23.132], [1.06, 2.888, 18.319], [3.731, 8.234, 23.132], [0.616, 2.427, 15.44], [8.976, 9.378, 23.556], [4.752, 4.526, 15.178], [7.249, 4.53, 19.215], [5.631, 5.744, 19.901], [9.755, 3.071, 16.957], [0.231, 2.987, 23.125], [1.98, 6.934, 23.498], [3.735, 4.458, 21.733], [1.981, 1.687, 23.498], [0.228, 1.739, 21.542], [8.61, 2.831, 18.783], [7.131, 1.226, 19.217], [7.227, 8.234, 23.133], [7.548, 8.922, 15.46], [1.822, 1.019, 16.476], [1.98, 10.821, 22.026], [5.974, 8.744, 16.845], [3.839, 6.633, 19.293], [4.755, 8.367, 18.574], [10.244, 0.931, 17.5], [6.868, 4.853, 17.362], [1.88, 6.836, 17.732], [3.738, 1.739, 21.544], [1.98, 9.377, 23.554], [5.061, 3.67, 16.967], [2.404, 8.362, 19.724], [7.228, 1.74, 21.545], [0.233, 4.459, 21.731], [5.478, 9.381, 23.56], [1.984, 5.573, 22.02], [8.981, 6.936, 23.5], [5.483, 4.134, 23.546], [7.165, 9.658, 13.598], [1.162, 9.686, 16.163], [8.937, 10.946, 19.964], [10.278, 4.909, 17.367], [3.394, 7.496, 14.339], [9.39, 9.401, 16.776], [8.318, 6.031, 15.926], [7.944, 1.191, 14.351], [9.923, 7.463, 15.884], [7.885, 8.043, 19.603], [3.352, 10.847, 17.634], [6.86, 3.356, 13.371], [7.448, 4.13, 11.462], [1.842, 5.216, 15.555], [2.817, 3.679, 14.349], [2.016, 5.644, 19.899], [3.098, 1.264, 14.855], [7.565, 8.912, 11.203], [3.94, 5.245, 12.833], [1.562, 7.477, 15.666], [9.623, 2.644, 13.638]]}, "notes_on_the_results": {"known_limit": "Where our DFT code holds a lanthanide's 4f shell in the core, it uses pslibrary's PAW files with an added f projector. That projector was set by agreement with VASP, so a repeat in VASP isn't wholly independent. "}, "run_times": ["melt and quench of 2 cells with the learned potential PET-MAD, 64 runs (165 atoms): 2,135 to 6,013 s each on 4 vCPUs (AMD EPYC, Intel Xeon).", "r²SCAN relaxation in our DFT code, 128 runs (165 atoms): 300 to 4,334 s each on 16 vCPUs (AMD EPYC, Intel Xeon).", "HSE06 single point in our DFT code, 4 runs (165 atoms): 596 to 1,143 s each on 16 vCPUs (AMD EPYC, Intel Xeon)."]}